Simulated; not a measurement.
{"formula": "YAl3N4", "space_group": "Cm", "property": "point defect", "of": {"defect": "N vacancy", "site": ["N", "2a", 0.5733, 0, 0.2668]}, "method": {"name": "r²SCAN supercell at one k-point, searched from several starting structures in PBEsol, corrected for its size, and set against HSE06's band edges, with the energies of the states that are stable or nearly so from a larger supercell of 144 atoms", "program": "VASP 6.6.1, with our DFT code for the band edges and the permittivity, and pydefect 0.10.1 for the correction", "known_error": "Seven anion vacancies' levels were 0.6 eV from measured ones on average; formation energies were 0.5 eV off for Schottky and Frenkel pairs, nearly all in halides, and a like calculation of neutral oxygen vacancies was 0.8 eV off; those tests had no larger supercell."}, "notes": ["The remaining notes are on the crystal's structure and ground state.", "The gap in r²SCAN is typically 20 to 30% too narrow, by our tests."], "caution": "Some of these results are doubtful; see the notes after them.", "structure": {"cell": {"a": 11.845, "b": 3.27, "c": 5.734, "beta": 118.32}, "sites": [["Y", "2a", 0, 0, 0], ["Al", "2a", 0.236, 0, 0.8851], ["Al", "2a", 0.4981, 0, 0.4855], ["Al", "2a", 0.7509, 0, 0.4139], ["N", "2a", 0.0531, 0, 0.6809], ["N", "2a", 0.3038, 0, 0.2897], ["N", "2a", 0.5733, 0, 0.2668], ["N", "2a", 0.7878, 0, 0.784]], "relaxed_in": "r²SCAN", "starting_structure": "an ordered model of a disordered alloy, made by putting other elements into a structure from the Materials Project or the Crystallography Open Database and relaxing it with the learned potential PET-OMat"}, "values": {"host_band_gap_eV": 3.71, "stable_charges": [3, 2, 1, 0, -1], "further_charges_may_be_stable": true, "transition_levels": [{"charges": "+3/+2", "above_valence_band_eV": 0.67, "below_conduction_band_eV": 3.04}, {"charges": "+2/+1", "above_valence_band_eV": 1.58, "below_conduction_band_eV": 2.13}, {"charges": "+1/0", "above_valence_band_eV": 2.61, "below_conduction_band_eV": 1.1}, {"charges": "0/-1", "above_valence_band_eV": 3.34, "below_conduction_band_eV": 0.37}], "formation_energy_with_fermi_level_at_valence_band_top_eV": {"+3": -4.3, "+2": -3.63, "+1": -2.05, "0": 0.56, "-1": 3.9}, "formation_energy_with_fermi_level_in_mid_gap_eV": -0.19, "growth_for_these_energies": {"favours_the_defect": "most", "chemical_potentials_from_elements_at_0_K_eV": {"N": -2.9}, "in_equilibrium_with": ["the phases into which the crystal would decompose, in its place", "solid AlN from the Materials Project", "solid YAl₂ from the Materials Project"]}, "opposite_growth": {"chemical_potentials_from_elements_at_0_K_eV": {"N": -1.03}, "in_equilibrium_with": ["the phases into which the crystal would decompose, in its place", "N₂ gas at 1000 K and 1 bar"], "adds_to_formation_energy_eV": 1.87}, "unpaired_electrons": {"+3": 0, "+2": 1, "+1": 0, "0": 1, "-1": 0}, "capture_of_a_carrier": {"charge_before": 2, "captures": "electron", "zero_phonon_line_eV": 2.13, "relaxation_energy_eV": 0.82, "mean_phonon_energy_meV": 47, "huang_rhys_factor": 17.4, "classical_barrier_to_nonradiative_capture_eV": 0.52, "emission_peak_if_radiative_eV": 1.31, "emission_width_at_300_K_eV": 0.55}}, "ground_state": {"method": "r²SCAN", "program": "our DFT code", "energy_above_hull_meV_per_atom": 276, "magnetic_order": "none"}, "notes_on_the_results": {"notes": ["Charges from +3 to −3 were calculated, in a supercell of 72 atoms whose images lie 9.8 Å apart. There, at one mean-value k-point, away from Γ, VASP relaxed 52 defect structures with PBEsol, and then, with r²SCAN, the best at each charge that the defect held. A relaxation stops, often at its first step in the second functional, once it is predicted to gain under 4 meV more in the first or 8 meV in the second, and that gain is counted. One that runs out of steps may have up to 50 meV left. The size correction (after Kumagai and Oba) uses a static permittivity of 9.6 to 11.5 by axis. Each of three sites of N had its own search through the charges. The numbers here are for the site N3, on which the defect costs least in r²SCAN, to within 0.1 eV, in mid-gap. Of the four sites that N has, only three were calculated.", "Aligned by the mean electrostatic potential, HSE06's valence-band top lies 0.68 eV below r²SCAN's, and its conduction-band bottom 0.03 eV above r²SCAN's, whose gap is 3.00 eV with the supercell's settings. Unless it is said below, a deep level stays put while those edges move, so its depth changes by that edge's shift.", "With r²SCAN, VASP also relaxed the states that are stable or nearly so in a larger supercell, of 144 atoms whose images lie 12.4 Å apart, and corrected them likewise. That changed their energies by −0.24 eV at +3, −0.12 eV at +2, 0.00 eV at +1, −0.01 eV at 0 and −0.06 eV at −1. The results include those changes, while the structures, the relaxation that follows a capture and any other state's energy are the first cell's. Counting from the valence-band top, the first cell alone gave (+3/+2) at 0.56 eV; (+2/+1) at 1.46 eV; (+1/0) at 2.62 eV; (0/−1) at 3.39 eV. A still larger cell might move (+3/+2) and (+2/+1) by up to as much again, either way.", "At a charge of +3, its 2 nearest Al (at first 1.85 Å away) move by 0.4 to 0.8 Å outwards, and its 2 nearest Y (at first 2.12 Å away) move about 0.25 Å inwards. At a charge of +2, with one unpaired electron and 61% of the atoms' spin on two Y, its 2 nearest Al (at first 1.85 Å away) move by 0.2 to 0.6 Å outwards, and its 2 nearest Y (at first 2.12 Å away) move about 0.2 Å inwards. At a charge of +1, its 2 nearest Al (at first 1.85 Å away) move about 0.05 Å outwards, and its 2 nearest Y (at first 2.12 Å away) move about 0.1 Å inwards. At a charge of 0, with one unpaired electron and 56% of the atoms' spin on two Y, its 2 nearest Al (at first 1.85 Å away) move about 0.05 Å outwards, and its 2 nearest Y (at first 2.12 Å away) move about 0.2 Å inwards. At a charge of −1, its 2 nearest Al (at first 1.85 Å away) move about 0.05 Å outwards, and its 2 nearest Y (at first 2.12 Å away) move about 0.25 Å inwards.", "These energies put the crystal 276 meV per atom above its competing phases of other formulas, so it is taken as level with them, which narrows the chemical potentials' range or fixes them.", "At a charge of +2 the defect can capture an electron from the conduction-band bottom, which frees 2.13 eV. The atoms then move, by 3.8 amu^½ Å in mass-weighted distance, and give 0.82 eV to phonons, so the emission peaks at 1.31 eV. Of that relaxation, 0.19 eV is the correction for the cell's size, mostly for the ions' polarisation beyond it. The motion and its forces are only those within the cell. By the forces that set off that motion, the phonons' mean energy is 47 meV, and so the Huang–Rhys factor is 17. That makes the band 0.47 eV wide at half its height in the cold, and 0.55 eV at 300 K. The two states' parabolas cross 0.52 eV up, which is the classical barrier to capture without light. Any error in HSE06's gap passes into these energies. Stiff modes rule the phonons' mean energy, so the Huang–Rhys factor is a lower bound. In our tests in GaN, this method's emission peaks were 0.15 to 0.9 eV too low.", "The levels on the other sites are only for information, and are from r²SCAN's energies in the first supercell, counted from HSE06's valence-band top. On N2 it costs 0.65 eV more in mid-gap, and has (+3/+2) at 1.37 eV; (+2/+1) at 1.64 eV; (+1/0) at 3.47 eV. On N1 it costs 0.79 eV more in mid-gap, and has (+3/+2) at 0.69 eV; (+2/+1) at 1.21 eV; (+1/0) at 2.88 eV; (0/−2) at 3.54 eV. Another site is within 0.1 eV of the cheapest somewhere in the gap, and its donor and acceptor levels may differ from the reported site's by over 0.25 eV, so the real crystal may have both sites' levels.", "A separate search, for the crystal's doping limits, found this defect lower in the first supercell, with a formation energy at the valence-band top of −4.39 eV at a charge of +3, though perhaps on another site. So a stable charge or a level may be missing or wrong here.", "With the Fermi level at the valence-band top, the formation energy is 8.68 eV at a charge of −2 and 13.92 eV at −3. By these runs those charges are never stable, and in a larger cell the defect may not keep them.", "N₂ is taken as no richer than at 1000 K and 1 bar, and all else is at 0 K. With the Fermi level less than 2.05 eV above the valence-band top its energy is below zero, so it would form until it had pushed the Fermi level back. No growth is in equilibrium with so unstable a crystal. Its own atoms' chemical potentials are on average 0.28 eV higher than those that are used, and one element's may be several times that, which would shift the formation energies, but not the levels.", "The size correction reaches 1.5 eV in the first supercell, so the energy at a charge of +3 is less sure. The level (+3/+2) lies inside r²SCAN's own valence band, and would leave the gap if it moved with that edge to HSE06's. An element's sites are numbered in the order in which the structure lists them. HSE06 often makes so wide a gap too narrow, by a few tenths of an eV or, in the widest, by over 2 eV, so levels may lie further from one edge or both than is given, and one just inside the true gap may be missed. The edges' error also passes into the formation energies of charged states, and of those with a shallow or localised carrier."]}, "run_times": {"this_property": ["Our DFT code, r²SCAN single point (8 atoms, 96 k-points): 4 s on 4 vCPUs (AMD EPYC).", "Our DFT code, HSE06 single point with band energies (8 atoms, 108 k-points, bands at 3 k-points): 39 s on 16 vCPUs (AMD EPYC).", "Our DFT code, r²SCAN single point with band energies (8 atoms, 225 k-points, bands at 4 k-points): 8 s on 4 vCPUs (AMD EPYC).", "Our DFT code, r²SCAN DFPT Γ-point phonons, permittivity and Born charges with their ground state (8 atoms, 96 k-points, further k-points of its own for the field's response): 10 s on 16 vCPUs (AMD EPYC).", "pydefect, finite-size charge corrections, 67 runs: 2 to 4 s each on 4 vCPUs, summing to 3.2 min.", "Its runs, timed or not, include those on the perfect crystal, and any on an element, but not those behind its hull of competing phases."]}}